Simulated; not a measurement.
{"formula": "Hf5ZrRu4", "space_group": "P4/mmm", "property": "plasma frequency and Fermi velocity", "method": {"name": "r²SCAN", "program": "The DFT code and BoltzTraP2 26.3.1", "known_error": "In our tests on 28 metals, its plasma frequencies missed the measured ones by 13% in the median and were mostly too high, most of all in the magnets Fe and FeSn, at 1.7 and 2.6 times the measured."}, "notes": ["BoltzTraP2 interpolated the bands from 1936 irreducible k-points. The sums over the Fermi surface are at 300 K, without spin–orbit coupling. The plasma frequency is Drude's, unscreened. All electrons are taken to have one mean free path λ, which isn't calculated. Correlations that make electrons heavier are left out."], "structure": {"cell": {"a": 3.234, "c": 17.154}, "sites": [["Hf", "1a", 0, 0, 0], ["Hf", "2g", 0, 0, 0.1886], ["Hf", "2g", 0, 0, 0.3764], ["Zr", "1d", 0.5, 0.5, 0.5], ["Ru", "2h", 0.5, 0.5, 0.0941], ["Ru", "2h", 0.5, 0.5, 0.2822]], "relaxed_in": "r²SCAN", "starting_structure": "a calculated one from the Alexandria database"}, "values": {"plasma_frequency_eV": 3.48, "rms_fermi_velocity_1e5_m_per_s": 4.8, "resistivity_times_mean_free_path_1e-16_ohm_m2": 21.5, "lowest_plasma_frequency_eV": 2.36, "highest_plasma_frequency_eV": 3.92, "resistivity_times_mean_free_path_along_best_axis_1e-16_ohm_m2": 17.1, "resistivity_times_mean_free_path_along_worst_axis_1e-16_ohm_m2": 44.0}, "ground_state": {"method": "r²SCAN", "program": "dft", "energy_above_hull_meV_per_atom": 23, "magnetic_order": "none"}, "notes_on_the_results": {"notes": ["The plasma frequency is 3.92 eV in the ab plane and 2.36 along c, with a root mean square of 3.48. On their own k-mesh, these sums have 0.36 states per eV and atom at the Fermi level.", "The resistivity times λ is 17.1 × 10⁻¹⁶ Ω m² in the ab plane and 44.0 along c, with a harmonic mean of 21.5."]}, "run_times": {"this_property": ["r²SCAN single point with band energies (10 atoms, 288 k-points, bands at 56 k-points): 24 s on 4 vCPUs (AMD EPYC).", "r²SCAN single point with band energies, 9 runs (10 atoms, 288 k-points): from 11 s (bands at 128 k-points) to 37 s (bands at 759 k-points) on 16 vCPUs (AMD EPYC), summing to 4.2 min.", "BoltzTraP2, band interpolation and Boltzmann transport, 5 runs (10 atoms): from 4 s (10 bands, 56 irreducible k-points) to 26 s (8 bands, 1,936 irreducible k-points) on 4 vCPUs (Intel Xeon), summing to 46 s.", "Together these used 71 vCPU-minutes."]}}